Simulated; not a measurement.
{"formula": "PS3F", "space_group": "Pc", "property": "second-order optical susceptibility", "method": {"name": "r²SCAN perturbation theory to third order, for the electrons at low frequency with the ions held, on the structure from r²SCAN+rVV10", "program": "The DFT code, with our own scripts for the figures over directions", "known_error": "In our tests on 17 crystals with gaps over 1.5 eV in r²SCAN, a main entry was typically 15% from the one measured with infrared light and at worst 3 times it, in NaNO₂, and small entries were far rougher."}, "notes": ["The response has local fields but no excitons, and keeps r²SCAN's own gap, which is about 2.4 eV on its k-mesh, though a mesh can miss the band edges.", "d is half of χ⁽²⁾, in Voigt's notation with x along a, y along b and z normal to both. Symmetry, and Kleinman's at low frequency, gives the entries that aren't listed, and all change sign in the inverted crystal.", "A powder's d is Kurtz and Perry's root mean square over orientations, which ignores phase matching. The largest d is a size, without its sign.", "The remaining notes are on the crystal's structure and ground state.", "The gap in r²SCAN+rVV10 is typically 20 to 30% too narrow, by our tests."], "caution": "The crystal's structure or ground state is in some doubt; see the notes after the results.", "structure": {"cell": {"a": 6.504, "b": 6.433, "c": 6.952, "beta": 129.59}, "sites": [["P", "2a", 0, 0.1981, 0], ["S", "2a", -0.0834, 0.1189, 0.5126], ["S", "2a", 0.2225, 0.2119, 0.872], ["S", "2a", 0.6892, 0.3665, 0.829], ["F", "2a", 0.2371, 0.2566, 0.2774]], "relaxed_in": "r²SCAN+rVV10", "starting_structure": "a calculated one from the Alexandria database"}, "values": {"powder_d_pm_per_V": 15.9, "largest_d_with_pump_and_harmonic_polarised_alike_pm_per_V": 37.9, "light_polarised_for_that_d": "at θ = 87° from z and φ = 180° from x", "d_pm_per_V": {"d11": 37.8, "d12": -3.27, "d33": 2.42, "d32": 1.88, "d31": -1.69, "d13": 0.13}, "refractive_indices_for_light_polarised": {"at θ = 31° from z and φ = 0° from x": 1.884, "along b": 1.99, "at θ = 59° from z and φ = 180° from x": 2.066}, "miller_ratio_pm_per_V": 0.633}, "ground_state": {"method": "r²SCAN+rVV10", "program": "dft", "energy_above_hull_meV_per_atom": 79, "magnetic_order": "none"}, "notes_on_the_results": {"notes": ["Miller's ratio is the powder's d over the cube of the mean linear susceptibility. The run bounds its own numerical error at 0.06 pm/V in an entry of d.", "The remaining notes are on the crystal's structure and ground state.", "The crystal's relaxation moved far from the starting structure."]}, "run_times": {"this_property": ["r²SCAN DFPT Raman tensors and χ⁽²⁾ with their ground state (10 atoms, 4×4×4 k-mesh, further k-points of its own for the field's response): 71 s on 16 vCPUs (Intel Xeon)."]}}